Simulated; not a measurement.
{"formula": "SrMnFeC2", "space_group": "I-4m2", "property": "electric field gradients and quadrupole couplings", "method": {"name": "r²SCAN", "program": "dft", "known_error": "In our tests on 74 crystals, none a known magnet or with a U, 83 quadrupole couplings lay typically 10% from the measured ones, but small ones can be far off, and in four salts with nearly degenerate d orbitals Fe's Mössbauer splittings were mostly 1.6 to 3 times too large."}, "notes": ["The gradients are for atoms at rest. Vzz is the tensor's principal value of largest size. A coupling is the size of eQVzz/h, for the isotope's tabulated quadrupole moment Q (Stone, IAEA, INDC(NDS)-0833, 2021).", "The gradients are those of the magnetic state, whose order, uneven filling of the orbitals or slight distortion can give a site a gradient or an asymmetry that the structure's symmetry forbids. Where it makes a site's atoms differ, the largest is given. An NQR line leaves out the hyperfine field of that order, which would split it.", "The remaining notes are on the crystal's structure and ground state.", "r²SCAN puts the magnetic metals Cr, Fe and Co too low in energy beside many of their compounds, so one that has been made can seem unstable, most of all where that element is among its competing phases.", "r²SCAN can give a metal moments that are too large, or that the real one lacks, and can choose the wrong order."], "caution": "Some of these results are doubtful; see the notes after them.", "structure": {"cell": {"a": 3.589, "c": 10.497}, "sites": [["Sr", "2a", 0, 0, 0], ["Mn", "2c", 0, 0.5, 0.25], ["Fe", "2d", 0, 0.5, 0.75], ["C", "4e", 0, 0, 0.3242]], "relaxed_in": "r²SCAN", "starting_structure": "a calculated one from the Alexandria database"}, "values": {"sites": {"Sr": {"Vzz_1e21_V_per_m2": -7.43, "asymmetry": 0.0, "isotope": "87Sr", "quadrupole_coupling_size_MHz": 54.8, "highest_NQR_line_MHz": 9.13}, "Mn": {"Vzz_1e21_V_per_m2": 8.64, "asymmetry": 0.0, "Vzz_axis": "along c", "isotope": "55Mn", "quadrupole_coupling_size_MHz": 69.0, "highest_NQR_line_MHz": 20.7}, "Fe": {"Vzz_1e21_V_per_m2": 4.91, "asymmetry": 0.0}, "C": {"Vzz_1e21_V_per_m2": 2.0, "asymmetry": 0.43}}}, "ground_state": {"method": "r²SCAN", "program": "dft", "energy_above_hull_meV_per_atom": 105, "magnetic_order": "ferrimagnetic"}, "notes_on_the_results": {"notes": ["By Löwdin's projections, Mn's d orbitals hold 5.69 electrons, and dxy + dx²−y² − (dxz + dyz)/2 − dz² is −0.05, with z along the axis of Vzz. These counts move charge from anions to cations, so they compare only between sites with like neighbours, and to about 0.03 electron. A positive imbalance makes Vzz more positive, but uneven p orbitals, which aren't counted, often outweigh it.", "At Sr, Fe and C, a coarser mesh of k-points may change the gradient by up to a quarter, or by 0.04 × 10²¹ V/m² where it is small."]}, "run_times": {"this_property": ["r²SCAN single point with electric field gradients (5 atoms, 6,561 k-points, spin-polarised): 57 s on 16 vCPUs (AMD EPYC).", "r²SCAN single point with electric field gradients (5 atoms, 2,700 k-points, spin-polarised): 97 s on 4 vCPUs (AMD EPYC).", "r²SCAN single point (5 atoms, 1,600 k-points, spin-polarised): 71 s on 4 vCPUs (AMD EPYC).", "Together these used 26 vCPU-minutes."]}}